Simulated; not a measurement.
{"formula": "ScV5Ge5", "space_group": "C2/m", "property": "magnetic ground state among collinear orders", "method": {"name": "r²SCAN", "program": "dft", "known_error": "On metals of V to Ni other than oxides and halides in our tests, it told rightly whether a magnet has a net moment or is an antiferromagnet in 82 of 96, made strong magnets' net moments 14% too large on average, and gave moments to 13 of 22 that have no magnetic order. Its competing phases and elements may have used any of our builds. Put on one zero, their energies agreed within 0.13 meV per atom in nine of ten, but about one magnetic run in fifty ended in another state."}, "notes": ["The moments are spins alone, and a site's is that within a sphere whose radius is about 0.4 of its atom's shortest bond.", "A label such as V1 counts that element's sites, in the structure's order.", "The polarisation is averaged over about 0.1 eV.", "Moments that are too large can reverse the polarisation's sign, as they do in iron.", "In our tests r²SCAN made most magnetic metals' net moments too large, a few by over half. A weak moment can be several times too large, and even a large one may not be real.", "r²SCAN's large moments on V made several metals' volumes over 5% too large in our tests."], "caution": "Some of these results are doubtful; see the notes after them.", "values": {"magnetic_order": "ferrimagnetic", "kind_of_order_is_decided_in_this_method": false, "net_moment_μB_per_formula_unit": 0.82, "magnetisation_T": 0.059, "site_moments_μB": {"V1": 1.18, "V2": -1.8, "V3": 1.22, "V4": 0.06, "Ge1": -0.03, "Ge2": -0.04, "Ge5": -0.04}, "spin_polarisation_at_fermi_level_percent": 3, "list_of_orders": [{"order": "the ground state's order (spins opposed in all of the V1–V2 pairs at 3.11 Å and none of the V1–V3 pairs at 3.32 Å)", "energy_meV_per_magnetic_atom": 0}, {"order": "spins opposed in none of the V4–V4 pairs at 2.52 Å, all of the V3–V4 pairs at 3.07 Å, none of the V1–V4 pairs at 3.10 Å, all of the V1–V2 pairs at 3.11 Å and none of the V1–V3 pairs at 3.32 Å", "energy_meV_per_magnetic_atom": 7.1}, {"order": "spins opposed in all of the V3–V4 pairs at 3.07 Å, none of the V1–V4 pairs at 3.10 Å, half of the V1–V2 pairs at 3.11 Å and half of the V1–V3 pairs at 3.32 Å", "energy_meV_per_magnetic_atom": 9.0}, {"order": "spins opposed in all of the V4–V4 pairs at 2.52 Å, half of the V3–V4 pairs at 3.07 Å, half of the V1–V4 pairs at 3.10 Å, half of the V1–V2 pairs at 3.11 Å and half of the V1–V3 pairs at 3.32 Å", "energy_meV_per_magnetic_atom": 45}]}, "structure": {"cell": {"a": 18.369, "b": 5.071, "c": 7.762, "beta": 115.2}, "sites": [["Sc", "4i", 0.1435, 0, 0.03], ["V", "4i", 0.0638, 0, 0.3182], ["V", "4i", 0.3519, 0, 0.741], ["V", "4i", 0.4346, 0, 0.1939], ["V", "8j", 0.1898, 0.2514, 0.6889], ["Ge", "4g", 0, 0.2549, 0], ["Ge", "4i", 0.0656, 0, 0.6543], ["Ge", "4i", 0.2133, 0, 0.4188], ["Ge", "4i", 0.2877, 0, 0.9896], ["Ge", "4i", 0.4324, 0, 0.5349]], "relaxed_in": "r²SCAN", "starting_structure": "a calculated one from the Materials Project"}, "ground_state": {"method": "r²SCAN", "program": "dft", "energy_above_hull_meV_per_atom": 16}, "notes_on_the_results": {"notes": ["By their coarse meshes of k-points, the list's energies can be several meV off.", "The magnetic order is undecided, since the lowest states are too close to rank with confidence. One of them has opposed spins and no net moment, and the values are for another. Spins are opposed in all of the V1–V2 pairs at 3.11 Å and in all of the V2–V3 pairs at 3.18 Å.", "This is the lowest state found from 42 collinear starts. The list's distances and energies, per magnetic atom, are from rougher runs with fewer k-points, on the structure relaxed from parallel spins. Some spins of a parallel start turned over by themselves, so there is no relaxed parallel state to compare with. The list leaves out further states, from +10.5 up. The atoms that count as magnetic here are 3/5 of the V."]}}